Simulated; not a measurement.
{"formula": "Zr2FePdBi2", "space_group": "I-42d", "property": "phonon spectrum", "method": {"name": "harmonic phonons by finite displacements in r²SCAN", "program": "The DFT code for the forces and phonopy 4.13 for the interpolation, with our own scripts for the force constants and sums", "known_error": "In our tests of r²SCAN on insulators without moments, the highest optical frequency at Γ, without any longitudinal shift, was typically 1.3% from the measured one (91 crystals) and the entropy at 298 K 1.2% (62), with nine in ten within about 6 and 4%, but one soft polar mode was 30% too low."}, "notes": ["The force constants are from frozen waves at 4 distinct wavevectors, on a superlattice that is at least 12 Å across.", "The LO–TO splitting is from Born charges and ε∞ found by perturbation theory with r²SCAN.", "The optical frequencies at Γ are without the shift of the longitudinal modes.", "The sums over the modes are given whether or not the crystal survives to each temperature, and leave out anharmonicity and thermal expansion.", "An instability between the calculated wavevectors could be missed, as could a weak one to a uniform strain.", "The Debye temperature is that of a Debye spectrum with the same mean frequency, and can lie far from the usual one, which rests on the sound waves.", "The dispersion's lines are in the reciprocal axes of the conventional cell, and run from Γ up to the wave that doubles the primitive cell. A point with * is interpolated, which is least sure for the lowest branches, and can make a real mode imaginary. At ζ = 0 the longitudinal modes have their shift for that direction.", "Wavevectors q are in the reciprocal axes of the conventional cell.", "The vibrations are calculated without spin–orbit coupling, which can shift them with such heavy atoms.", "The remaining notes are on the crystal's structure and ground state.", "r²SCAN puts the magnetic metals Cr, Fe and Co too low in energy beside many of their compounds, so one that has been made can seem unstable, most of all where that element is among its competing phases."], "caution": "The crystal's structure or ground state is in some doubt; see the notes after the results.", "values": {"has_imaginary_modes": false, "highest_frequency_cm-1": 268, "optical_frequencies_at_gamma_cm-1": [74, 75, 78, 78, 82, 85, 87, 104, 104, 140, 142, 144, 144, 150, 150, 161, 161, 165, 177, 177, 186, 188, 196, 197, 197, 203, 204, 208, 212, 212, 231, 231, 234], "highest_longitudinal_frequency_at_gamma_cm-1": 267, "frequencies_at_zone_boundary_cm-1": {"q = (0, 0, 1)": [46, 46, 56, 56, 78, 78, 78, 78, 83, 83, 106, 106, 138, 138, 144, 144, 155, 155, 155, 155, 166, 166, 190, 190, 190, 190, 192, 192, 199, 199, 208, 208, 245, 245, 249, 249], "q = (1/2, 0, 1/2)": [54, 64, 66, 69, 76, 80, 88, 92, 97, 98, 104, 106, 133, 137, 144, 146, 151, 152, 157, 159, 167, 167, 173, 180, 188, 189, 193, 195, 199, 200, 211, 212, 220, 227, 238, 268], "q = (1/2, 1/2, 0)": [68, 68, 82, 82, 84, 84, 89, 89, 106, 106, 118, 118, 138, 138, 141, 141, 147, 147, 161, 161, 164, 164, 176, 176, 182, 182, 190, 190, 198, 198, 204, 204, 235, 235, 241, 241]}, "dispersion_cm-1": {"(ζ, 0, 0)": {"ζ = 0": [0, 0, 0, 74, 75, 78, 78, 82, 85, 87, 104, 104, 140, 142, 144, 144, 150, 156, 161, 163, 165, 177, 178, 186, 188, 196, 197, 197, 203, 204, 209, 212, 214, 231, 234, 267], "ζ = 1/2*": [49, 54, 69, 72, 79, 83, 84, 87, 96, 103, 110, 110, 134, 136, 141, 142, 152, 154, 155, 158, 165, 168, 174, 178, 187, 189, 194, 197, 200, 201, 205, 213, 221, 232, 235, 266], "ζ = 1": [46, 46, 56, 56, 78, 78, 78, 78, 83, 83, 106, 106, 138, 138, 144, 144, 155, 155, 155, 155, 166, 166, 190, 190, 190, 190, 192, 192, 199, 199, 208, 208, 245, 245, 249, 249]}, "(ζ, ζ, 0)": {"ζ = 0": [0, 0, 0, 74, 75, 78, 78, 82, 85, 87, 104, 104, 140, 142, 144, 144, 150, 156, 161, 163, 165, 177, 178, 186, 188, 196, 197, 197, 203, 204, 209, 212, 214, 231, 234, 267], "ζ = 1/4*": [40, 45, 73, 77, 83, 83, 87, 89, 91, 94, 103, 104, 137, 138, 142, 146, 153, 156, 157, 161, 165, 175, 176, 177, 186, 187, 191, 194, 198, 203, 205, 215, 226, 228, 240, 258], "ζ = 1/2": [68, 68, 82, 82, 84, 84, 89, 89, 106, 106, 118, 118, 138, 138, 141, 141, 147, 147, 161, 161, 164, 164, 176, 176, 182, 182, 190, 190, 198, 198, 204, 204, 235, 235, 241, 241]}, "(0, 0, ζ)": {"ζ = 0": [0, 0, 0, 75, 78, 78, 78, 82, 85, 87, 104, 104, 142, 143, 144, 144, 150, 150, 161, 161, 165, 177, 177, 186, 193, 196, 197, 197, 203, 204, 212, 212, 231, 231, 234, 251], "ζ = 1/2*": [29, 29, 60, 68, 68, 78, 78, 83, 84, 90, 90, 96, 143, 144, 144, 146, 156, 156, 158, 162, 162, 173, 182, 182, 192, 196, 196, 196, 197, 203, 207, 207, 239, 239, 242, 251], "ζ = 1": [46, 46, 56, 56, 78, 78, 78, 78, 83, 83, 106, 106, 138, 138, 144, 144, 155, 155, 155, 155, 166, 166, 190, 190, 190, 190, 192, 192, 199, 199, 208, 208, 245, 245, 249, 249]}}, "density_of_states": {"bin_width_cm-1": 20, "percent_of_modes": [0, 1, 3, 10, 14, 6, 3, 17, 11, 17, 7, 7, 3, 1]}, "mean_frequency_cm-1": 150, "mean_frequency_by_element_cm-1": {"Zr": 162, "Fe": 209, "Pd": 149, "Bi": 109}, "debye_temperature_of_the_mean_frequency_K": 287, "widest_gap_cm-1": 15, "branch_groups": [{"branches": 12, "range_cm-1": [0, 118], "kinetic_energy_percent": {"Bi": 72, "Zr": 15}}, {"branches": 24, "range_cm-1": [133, 268], "kinetic_energy_percent": {"Zr": 42, "Fe": 23, "Pd": 20, "Bi": 14}}], "zero_point_energy_meV_per_atom": 27.9, "vibrational_free_energy_meV_per_atom": {"50 K": 27, "100 K": 23, "200 K": 2, "298 K": -30, "600 K": -171, "1000 K": -418}, "vibrational_entropy_J_per_K_mol_atoms": {"50 K": 3.9, "100 K": 12.6, "200 K": 26.5, "298 K": 35.8, "600 K": 52.8, "1000 K": 65.4}, "isochoric_heat_capacity_J_per_K_mol_atoms": {"50 K": 8.0, "100 K": 17.0, "200 K": 22.4, "298 K": 23.8, "600 K": 24.6, "1000 K": 24.8}, "isochoric_specific_heat_at_298_K_J_per_g_K": 0.187, "mean_on_site_force_constant_N_per_m": {"Zr": 152, "Fe": 150, "Pd": 149, "Bi": 169}, "rms_displacement_along_one_axis_at_298_K_Å": {"Zr": 0.073, "Fe": 0.072, "Pd": 0.072, "Bi": 0.071}, "rms_displacement_along_one_axis_at_0_K_Å": {"Zr": 0.036, "Fe": 0.04, "Pd": 0.035, "Bi": 0.03}, "rms_displacement_by_axis_at_298_K_Å": {"Zr": {"c": 0.072, "perpendicular to c": 0.073}, "Fe": {"c": 0.071, "perpendicular to c": 0.073}, "Pd": {"c": 0.073, "perpendicular to c": 0.072}, "Bi": {"c": 0.07, "perpendicular to c": 0.071}}}, "structure": {"cell": {"a": 6.357, "c": 12.594}, "sites": [["Zr", "8d", 0.2371, 0.25, 0.125], ["Fe", "4a", 0, 0, 0], ["Pd", "4b", 0, 0, 0.5], ["Bi", "8d", 0.7626, 0.25, 0.125]], "relaxed_in": "r²SCAN", "starting_structure": "a calculated one from the Open Quantum Materials Database"}, "ground_state": {"method": "r²SCAN", "program": "dft", "energy_above_hull_meV_per_atom": 54, "magnetic_order": "none"}, "notes_on_the_results": {"notes": ["The zone's boundary is listed only where a wave doubles the cell. The softest mode there has 59% of its kinetic energy on Bi and 24% on Zr, and moves the atoms mostly perpendicular to c.", "The remaining notes are on the crystal's structure and ground state.", "Spin–orbit coupling narrows the gap in r²SCAN little, if at all. In our tests on such compounds of Pb, Bi or Po, that gap was typically 20 to 30% narrower than HSE06's, which may itself be too wide."]}, "run_times": {"this_property": ["r²SCAN single point (12 atoms, 256 k-points): 33 s on 4 vCPUs (AMD EPYC).", "r²SCAN single point, 47 runs: from 23 s (12 atoms, 256 k-points) to 1.7 min (24 atoms, 128 k-points) on 16 vCPUs (AMD EPYC), summing to 52 min.", "r²SCAN DFPT permittivity and Born charges with their ground state (12 atoms, 5×5×5 k-mesh, further k-points of its own for the field's response): 29 s on 16 vCPUs (AMD EPYC).", "phonopy, phonon spectrum and thermal properties from given force constants (12 atoms): 3 s on 4 vCPUs (AMD EPYC).", "phonopy, phonon density of states from given force constants (12 atoms): 2 s on 4 vCPUs (AMD EPYC).", "phonopy, phonon dispersion from given force constants (12 atoms): 2 s on 4 vCPUs (AMD EPYC).", "Together these used 14 vCPU-hours."]}}